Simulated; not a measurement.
{"formula": "PdGeSeS2", "space_group": "C2/m", "property": "surface energy and band edges", "of": {"face": "(1 0 0)", "termination": "S, with S at 0.62 Å and Pd at 0.79 Å beneath it as cut"}, "method": {"name": "r²SCAN+rVV10 on a slab, with HSE06 for the band edges that are marked so", "program": "dft", "known_error": "In our tests on ten faces, ionisation energies were on average 0.4 eV off in HSE06 and 0.8 in r²SCAN, and up to 1.1 and 1.7 too low (MgO), and seven faces' affinities 0.3 and 0.4 eV off on average, and up to 0.9 and 1.2; the surface energy is untested."}, "notes": ["Layers, chains or molecules can stay where the learned potential left them, with forces under the limit, so the outer atoms' moves are unsure.", "The cut breaks no bond between nearest neighbours.", "The slab is bare and stoichiometric. A learned potential (PET-OMat) chose its cut and starting positions, from which r²SCAN+rVV10 relaxed it, with its middle held. A reconstruction may have been missed.", "The remaining notes are on the crystal's structure and ground state.", "The gap in r²SCAN+rVV10 is typically 20 to 30% too narrow, by our tests."], "structure": {"cell": {"a": 14.324, "b": 3.502, "c": 9.364, "beta": 107.33}, "sites": [["Pd", "4i", 0.1174, 0, 0.4823], ["Ge", "4i", 0.4152, 0, 0.1904], ["Se", "4i", 0.4118, 0, 0.7071], ["S", "4i", 0.1294, 0, 0.9646], ["S", "4i", 0.3251, 0, 0.3476]], "relaxed_in": "r²SCAN+rVV10", "starting_structure": "a calculated one from the Open Quantum Materials Database", "slab": {"atoms": 30, "thickness_A": 20.5, "surface_cell": {"a": 3.5, "b": 9.36, "gamma": 90.0}}}, "values": {"surface_energy_J_per_m2": 0.18, "ionisation_energy_eV": 6.03, "electron_affinity_eV": 4.79, "ionisation_energy_hse06_eV": 6.48, "electron_affinity_hse06_eV": 4.44, "gap_at_face_eV": 1.24, "tensile_surface_stress_averaged_over_directions_N_per_m": 0.0, "outer_atoms_move_out_from_slab_middle_A": {"S": 0.01}}, "ground_state": {"method": "r²SCAN+rVV10", "program": "dft", "energy_above_hull_meV_per_atom": 2, "magnetic_order": "none"}, "run_times": {"this_property": ["The learned potential PET-OMat, first guess at the structure, which DFT may not use (10 atoms): 9 s on 4 vCPUs (Intel Xeon).", "The learned potential PET-OMat, screening and relaxations of candidate slabs, 3 runs (at most 128 atoms): from 41 s (1 face) to 5.5 min (16 faces) on 16 vCPUs (AMD EPYC), summing to 7.1 min.", "r²SCAN+rVV10 relaxation in a fixed cell, 6 runs (cell with vacuum): from 13 s (20 atoms, 10 k-points, 5 steps) to 25 s (30 atoms, 15 k-points, 5 steps) on 16 vCPUs, summing to 1.9 min.", "r²SCAN+rVV10 single point, 9 runs: from 16 s (20 atoms, 8 k-points, cell with vacuum) to 35 s (20 atoms, 18 k-points, cell with vacuum) on 4 vCPUs (AMD EPYC), summing to 3.4 min.", "r²SCAN+rVV10 single point, 3 runs (30 atoms, cell with vacuum): from 13 s to 20 s (both of those: 18 k-points) on 16 vCPUs (AMD EPYC), summing to 49 s.", "r²SCAN+rVV10 single point with band energies, 3 runs (30 atoms, cell with vacuum): from 25 s (12 k-points, bands at 25 k-points) to 38 s (18 k-points, bands at 31 k-points) on 16 vCPUs (AMD EPYC), summing to 89 s.", "r²SCAN+rVV10 single point with band energies, 2 runs (10 atoms, bands at 1 k-point): 11 s (36 k-points) and 12 s (60 k-points) on 4 vCPUs (AMD EPYC).", "HSE06 single point with band energies (10 atoms, 60 k-points, bands at 5 k-points): 24 s on 16 vCPUs (AMD EPYC).", "HSE06 single point, 3 runs (20 atoms, 8 k-points, cell with vacuum): 34 to 38 s each on 16 vCPUs (AMD EPYC), summing to 1.8 min.", "Together these used 3.9 vCPU-hours.", "These runs were for 3 cuts of its faces together."]}}